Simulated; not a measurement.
{"material": "amorphous SiO₂/largely crystalline HfO₂ with an oxide layer of 50% Al and 50% Ca", "family": "dipole layers between amorphous silica and largely crystalline hafnia", "design": {"dopant": "Ca", "codopant": "Al", "share": 50}, "added_cations_1e14_per_cm2": {"Al": 3.63, "Ca": 3.63}, "method": "Learned potentials made this structure. NEP89 quenched the two films, and PET-MAD relaxed them, and then, with every mass set to 25 u, melted the middle of the stack at 5000 K, held it at 3200 K for 4.5 ps, cooled it to 1400 K in 9 ps and then to 100 K, and relaxed it. r²SCAN at 500 eV (PAW, Γ point, dipole correction) then relaxed it for up to 12 steps, towards 0.12 eV/Å. Atoms tagged 0 stayed where the potentials put them, and those tagged 2 moved as one body. The undoped stacks' and crystalline oxides' values were calculated beforehand in the DFT code, with the same PAW files. A threshold shift is the vacuum step of a blank, which is the same stack with a layer of HfO₂, less this stack's.", "check_against_measurements": "This method missed its check: for six elements, differences between mean shifts were 0.32 V off, where 0.25 was allowed and predicting no change gives 0.44. That supports a large change's direction, and not its size. The other quantities are unchecked. Measured with Al alone, in other stacks: +40 mV for each 10¹⁴/cm² (Suarez-Segovia et al., IEEE Electron Device Letters), and +0.12 V for 0.56 nm of its oxide (Zheng et al., IEEE Transactions on Electron Devices, 2022). No measured shift was compared for Ca.", "limits": "There is no silicon channel, gate metal or fixed charge, and the layer was put at the interface by hand. The potentials have no explicit long-range electrostatics. PET-MAD's energies favour large dipoles more than r²SCAN's do, so it probably exaggerates differences between layers. The slab's free faces can set its gap. The melt's height is fixed by an assumed volume for each oxide, which the added thickness mostly repeats.", "note": "This is one small glass. Its step scatters from glass to glass by 0.6 to 1.2 V, depending on the layer, so only the mean of many is a prediction. A state's shares are as the DFT code divides it among the atoms, and another division would give other shares.", "zero_of_the_shifts": "The blank only adds HfO₂ to HfO₂, which should shift nothing, yet its vacuum step lies 0.26 ± 0.05 V from that of the stack with no layer, for an unknown cause. So the zero of these shifts is unsure by about that much, and those from the blank were mostly more negative than the measured ones.", "threshold_shift_of_all_cells_V": {"mean": -0.407, "standard_error": 0.08, "cells": 128, "mean_from_the_stack_with_no_layer": -0.143}, "r2SCAN": {"vacuum_step_hafnia_less_silica_eV": -2.056, "slab_gap_eV": 3.286, "highest_filled_state_shares": {"O": 0.94, "Si": 0.05, "Hf": 0.0, "Ca": 0.01, "Al": 0.0}, "lowest_empty_state_shares": {"O": 0.39, "Si": 0.0, "Hf": 0.6, "Ca": 0.0, "Al": 0.0}, "threshold_shift_V": 1.081, "largest_force_left_eV_per_angstrom": 0.095, "dopants": {"Al": {"effective_coordination_number": 4.34, "oxygen_bond_angstrom": 1.794, "share_of_its_oxygens_on_Si": 0.25, "share_of_its_oxygens_on_Hf": 0.75}, "Ca": {"effective_coordination_number": 5.13, "oxygen_bond_angstrom": 2.349, "share_of_its_oxygens_on_Si": 0.55, "share_of_its_oxygens_on_Hf": 0.75}}, "Si_O_Si_bridges": 40, "oxygens_on_one_Si": 16, "O_O_bonds": 0}, "structure_from_the_learned_potentials": {"cell_angstrom": [10.5, 10.5, 29.0], "elements": "O O O O O O Si O Si Si Si O O O O O Si Si Si O O O O O O Si Si Si O O O Si O O O O Si O O O O Si O O O O Si Si O O Si Si O O Si O O O O O Si Si Si Si O O O Si O O O Si O O Hf O O Hf O Hf O O O Hf O Hf O O O O Hf O Hf Hf Hf Hf O O O O O O Hf O O O Hf O Hf O O O O Hf O O Hf Hf O O O Hf O O Hf O Hf O O O Hf Hf O O O Hf Hf O O O O Hf O O Ca Al Ca O O O Al O Ca O O O Al O Al Ca O O", "tags": "101110011011010001010010011000100001011110010000100011110011111001010101211122122221221112212111211211222111121122221212211221122111221221112221111111111111111111", "positions_angstrom": [[8.012, 2.52, 10.166], [5.072, 6.774, 6.684], [5.164, 6.4, 10.286], [7.909, 4.212, 11.996], [1.08, 8.347, 12.099], [7.881, 7.636, 6.347], [1.552, 8.604, 6.689], [0.031, 0.233, 13.68], [4.018, 5.252, 10.039], [4.148, 9.952, 6.522], [7.994, 9.288, 11.051], [2.829, 5.458, 11.031], [2.979, 3.093, 6.591], [4.884, 9.965, 15.533], [3.766, 5.393, 8.414], [9.77, 1.144, 8.778], [4.413, 2.364, 6.822], [7.634, 6.438, 16.182], [8.202, 1.289, 9.182], [4.657, 3.757, 10.345], [1.189, 4.68, 8.173], [5.832, 3.13, 6.514], [6.45, 5.299, 16.368], [2.469, 7.542, 7.554], [9.342, 5.638, 5.625], [8.933, 0.421, 13.457], [3.557, 9.101, 15.024], [9.357, 4.074, 6.072], [6.7, 7.83, 8.538], [0.802, 9.751, 7.553], [0.889, 6.977, 9.884], [0.252, 5.694, 9.034], [4.373, 0.968, 5.974], [9.897, 6.681, 8.033], [2.63, 5.498, 6.09], [7.763, 6.129, 10.277], [3.447, 0.871, 8.976], [8.407, 0.242, 15.021], [0.88, 9.831, 10.116], [6.053, 2.154, 11.854], [9.58, 6.135, 12.378], [7.42, 2.819, 6.794], [1.883, 1.278, 8.792], [3.715, 2.847, 12.71], [0.444, 3.66, 5.984], [4.423, 2.023, 8.411], [1.805, 4.212, 6.716], [0.62, 0.262, 8.792], [6.151, 9.441, 18.104], [3.784, 10.035, 8.114], [9.432, 7.019, 6.493], [6.34, 7.835, 6.961], [6.967, 7.905, 15.958], [9.913, 4.814, 10.104], [6.55, 7.133, 10.013], [4.761, 2.983, 15.232], [8.34, 2.939, 5.386], [7.462, 1.465, 7.728], [0.666, 10.025, 17.841], [3.793, 1.13, 10.632], [4.543, 2.5, 11.339], [8.817, 5.34, 11.218], [3.508, 3.381, 14.248], [3.541, 6.37, 7.139], [8.438, 3.956, 7.47], [7.705, 10.487, 9.99], [2.795, 9.296, 5.816], [7.592, 2.668, 11.727], [5.598, 9.187, 6.396], [6.683, 8.364, 11.064], [0.24, 7.899, 5.95], [0.394, 8.303, 10.671], [7.728, 3.09, 21.596], [8.672, 5.948, 15.122], [7.596, 6.41, 19.478], [1.051, 8.326, 19.662], [7.728, 10.091, 21.596], [3.89, 1.336, 22.093], [5.774, 6.857, 18.842], [1.224, 6.585, 23.188], [7.772, 1.338, 23.553], [10.256, 6.587, 21.794], [10.255, 3.087, 21.796], [2.745, 3.11, 19.428], [2.519, 4.836, 23.564], [1.225, 3.085, 23.188], [3.618, 8.219, 19.837], [8.407, 0.043, 17.572], [8.93, 1.326, 19.968], [7.772, 4.838, 23.551], [6.479, 3.085, 23.183], [8.608, 8.317, 19.67], [9.142, 4.836, 22.08], [7.721, 2.985, 19.537], [7.525, 10.384, 19.412], [2.157, 10.324, 19.323], [0.078, 1.336, 23.609], [4.311, 3.545, 17.906], [8.228, 9.776, 12.572], [5.332, 1.335, 23.614], [3.802, 4.944, 20.057], [6.428, 1.517, 19.296], [1.225, 10.085, 23.189], [0.078, 4.837, 23.61], [2.478, 6.589, 21.607], [3.477, 6.25, 17.925], [10.17, 8.275, 18.102], [0.883, 6.685, 17.714], [6.803, 9.867, 16.192], [10.254, 10.085, 21.797], [3.21, 4.965, 14.488], [3.523, 1.314, 20.079], [5.003, 10.086, 21.801], [6.478, 6.584, 23.182], [2.519, 1.339, 23.565], [5.331, 8.334, 23.614], [6.003, 3.407, 16.755], [9.142, 1.336, 22.081], [6.716, 1.568, 16.312], [2.477, 3.09, 21.605], [7.729, 6.589, 21.595], [2.113, 6.525, 19.507], [2.288, 2.419, 14.802], [2.52, 8.338, 23.562], [3.891, 8.335, 22.091], [1.842, 1.748, 18.346], [2.168, 5.979, 16.019], [5.332, 4.835, 23.613], [7.771, 8.337, 23.55], [10.331, 3.947, 14.119], [4.447, 8.252, 18.003], [0.294, 10.272, 15.767], [0.077, 8.334, 23.61], [5.003, 3.085, 21.801], [8.862, 4.839, 19.933], [6.479, 10.084, 23.183], [9.142, 8.335, 22.08], [1.306, 4.258, 16.504], [3.442, 9.984, 17.925], [8.501, 6.526, 17.659], [5.003, 6.585, 21.799], [3.89, 4.835, 22.092], [2.477, 10.092, 21.606], [6.451, 4.51, 19.004], [10.163, 4.657, 17.935], [4.839, 5.258, 18.685], [2.016, 10.258, 12.537], [9.936, 8.596, 16.138], [8.282, 3.122, 17.549], [9.284, 8.467, 10.551], [0.714, 3.103, 15.28], [3.48, 8.723, 13.492], [3.415, 1.33, 16.566], [2.257, 10.112, 15.315], [10.245, 1.792, 16.092], [1.338, 4.638, 19.471], [8.531, 1.603, 16.599], [0.956, 6.507, 14.613], [9.972, 5.638, 14.014], [2.444, 6.696, 12.737], [8.496, 1.81, 12.769], [3.481, 7.835, 16.072]]}, "structure_after_r2SCAN": {"cell_angstrom": [10.5, 10.5, 29.0], "elements": "O O O O O O Si O Si Si Si O O O O O Si Si Si O O O O O O Si Si Si O O O Si O O O O Si O O O O Si O O O O Si Si O O Si Si O O Si O O O O O Si Si Si Si O O O Si O O O Si O O Hf O O Hf O Hf O O O Hf O Hf O O O O Hf O Hf Hf Hf Hf O O O O O O Hf O O O Hf O Hf O O O O Hf O O Hf Hf O O O Hf O O Hf O Hf O O O Hf Hf O O O Hf Hf O O O O Hf O O Ca Al Ca O O O Al O Ca O O O Al O Al Ca O O", "tags": "101110011011010001010010011000100001011110010000100011110011111001010101211122122221221112212111211211222111121122221212211221122111221221112221111111111111111111", "positions_angstrom": [[7.985, 2.527, 10.147], [5.072, 6.774, 6.684], [5.098, 6.417, 10.301], [7.851, 4.231, 11.968], [0.992, 8.358, 12.096], [7.881, 7.636, 6.347], [1.552, 8.604, 6.689], [-0.012, 0.271, 13.54], [4.0, 5.23, 10.024], [4.148, 9.952, 6.522], [7.965, 9.26, 10.978], [2.771, 5.363, 10.976], [2.979, 3.093, 6.591], [4.794, 9.955, 15.374], [3.766, 5.393, 8.414], [9.77, 1.144, 8.778], [4.413, 2.364, 6.822], [7.528, 6.413, 15.984], [8.202, 1.289, 9.182], [4.686, 3.754, 10.311], [1.189, 4.68, 8.173], [5.832, 3.13, 6.514], [6.374, 5.247, 16.155], [2.469, 7.542, 7.554], [9.342, 5.638, 5.625], [8.89, 0.422, 13.349], [3.49, 9.08, 14.843], [9.357, 4.074, 6.072], [6.7, 7.83, 8.538], [0.802, 9.751, 7.553], [0.891, 6.971, 9.89], [0.252, 5.694, 9.034], [4.373, 0.968, 5.974], [9.897, 6.681, 8.033], [2.63, 5.498, 6.09], [7.692, 6.079, 10.198], [3.447, 0.871, 8.976], [8.358, 0.211, 14.901], [0.868, 9.826, 10.114], [6.016, 2.148, 11.842], [9.495, 6.194, 12.277], [7.42, 2.819, 6.794], [1.883, 1.278, 8.792], [3.638, 2.84, 12.608], [0.444, 3.66, 5.984], [4.423, 2.023, 8.411], [1.805, 4.212, 6.716], [0.62, 0.262, 8.792], [6.027, 9.377, 17.91], [3.784, 10.035, 8.114], [9.432, 7.019, 6.493], [6.34, 7.835, 6.961], [6.852, 7.869, 15.717], [9.882, 4.807, 10.074], [6.497, 7.114, 9.993], [4.681, 2.957, 15.091], [8.34, 2.939, 5.386], [7.462, 1.465, 7.728], [0.546, 9.998, 17.657], [3.791, 1.111, 10.614], [4.524, 2.494, 11.291], [8.758, 5.335, 11.151], [3.423, 3.369, 14.133], [3.541, 6.37, 7.139], [8.438, 3.956, 7.47], [7.675, 10.481, 9.953], [2.795, 9.296, 5.816], [7.542, 2.689, 11.694], [5.598, 9.187, 6.396], [6.66, 8.335, 11.047], [0.24, 7.899, 5.95], [0.35, 8.296, 10.654], [7.505, 3.064, 21.407], [8.648, 5.902, 15.015], [7.421, 6.392, 19.29], [0.87, 8.304, 19.492], [7.504, 10.065, 21.407], [3.666, 1.31, 21.904], [5.593, 6.802, 18.685], [1.001, 6.559, 22.999], [7.548, 1.312, 23.364], [10.033, 6.561, 21.605], [10.032, 3.061, 21.607], [2.558, 3.089, 19.209], [2.296, 4.81, 23.375], [1.001, 3.059, 23.0], [3.443, 8.191, 19.653], [8.285, 0.002, 17.424], [8.755, 1.297, 19.79], [7.548, 4.812, 23.362], [6.256, 3.059, 22.994], [8.438, 8.29, 19.519], [8.918, 4.81, 21.892], [7.592, 2.956, 19.344], [7.349, 10.355, 19.225], [2.014, 10.287, 19.131], [-0.145, 1.31, 23.42], [4.152, 3.522, 17.721], [8.218, 9.756, 12.486], [5.109, 1.309, 23.425], [3.618, 4.917, 19.868], [6.277, 1.505, 19.057], [1.002, 10.059, 23.0], [-0.146, 4.811, 23.421], [2.255, 6.563, 21.418], [3.325, 6.221, 17.74], [10.009, 8.274, 17.917], [0.734, 6.686, 17.527], [6.709, 9.83, 16.004], [10.031, 10.059, 21.608], [3.131, 4.952, 14.367], [3.331, 1.295, 19.892], [4.779, 10.06, 21.612], [6.255, 6.559, 22.993], [2.296, 1.313, 23.376], [5.108, 8.309, 23.425], [5.914, 3.37, 16.606], [8.918, 1.31, 21.892], [6.628, 1.535, 16.128], [2.253, 3.064, 21.416], [7.506, 6.564, 21.407], [1.937, 6.51, 19.317], [2.205, 2.406, 14.68], [2.296, 8.312, 23.374], [3.668, 8.309, 21.902], [1.707, 1.712, 18.117], [2.07, 5.953, 15.868], [5.108, 4.81, 23.425], [7.548, 8.311, 23.361], [10.319, 3.964, 13.924], [4.31, 8.218, 17.816], [0.217, 10.246, 15.598], [-0.146, 8.308, 23.422], [4.779, 3.06, 21.612], [8.679, 4.817, 19.744], [6.255, 10.058, 22.994], [8.919, 8.31, 21.891], [1.183, 4.247, 16.347], [3.311, 9.944, 17.748], [8.332, 6.552, 17.49], [4.78, 6.559, 21.61], [3.666, 4.809, 21.903], [2.253, 10.066, 21.418], [6.292, 4.459, 18.77], [9.991, 4.676, 17.702], [4.668, 5.204, 18.504], [1.979, 10.277, 12.417], [9.82, 8.588, 15.95], [8.18, 3.083, 17.373], [9.251, 8.453, 10.448], [0.619, 3.082, 15.116], [3.462, 8.725, 13.308], [3.342, 1.291, 16.399], [2.182, 10.078, 15.127], [10.146, 1.777, 15.92], [1.158, 4.623, 19.262], [8.438, 1.558, 16.431], [0.896, 6.533, 14.468], [9.933, 5.648, 13.878], [2.408, 6.699, 12.607], [8.439, 1.824, 12.726], [3.4, 7.81, 15.882]]}, "run_times": ["melt and quench of 2 cells with the learned potential PET-MAD, 64 runs (162 atoms): 1,917 to 4,628 s each on 4 vCPUs (AMD EPYC, Intel Xeon).", "r²SCAN relaxation, 128 runs (162 atoms): 103 to 1,247 s each on 16 vCPUs (AMD EPYC, Intel Xeon).", "HSE06 single point, 4 runs (162 atoms): 404 to 486 s each on 16 vCPUs (AMD EPYC)."]}